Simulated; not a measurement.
{"formula": "C30H20Cd3N14S12", "space_group": "P-1", "property": "effective masses", "method": {"name": "r²SCAN+rVV10 without spin–orbit coupling or phonons, as the bare bands' conductivity masses, averaged over each edge's carriers at 300 K", "program": "The DFT code and BoltzTraP2 26.3.1"}, "notes": ["A carrier's mass is the harmonic mean over directions.", "The distance to the next band is the least at one k-point, among the states within 0.1 eV of the edge.", "A density-of-states mass gives the effective density of states at 300 K, and can lie under the conductivity mass where a band isn't parabolic.", "Values are capped at 50 mₑ. A heavier mass is only rough, and the interpolation's noise can make it far too light.", "Coordinates of k are in the reciprocal axes of the conventional cell.", "The remaining notes are on the crystal's structure and ground state.", "The gap in r²SCAN+rVV10 is typically 20 to 30% too narrow, by our tests."], "caution": "Some of these results are doubtful; see the notes after them.", "structure": {"cell": {"a": 5.705, "b": 10.752, "c": 17.448, "alpha": 88.85, "beta": 86.14, "gamma": 89.02}, "sites": [["Cd", "1a", 0, 0, 0], ["Cd", "2i", 0.1105, 0.6493, 0.425], ["C", "2i", 0.0392, 0.1147, 0.3611], ["C", "2i", 0.038, 0.9784, 0.2297], ["C", "2i", 0.1286, 0.9737, 0.6477], ["C", "2i", 0.2075, 0.1369, 0.3007], ["C", "2i", 0.2096, 0.0661, 0.2346], ["C", "2i", 0.2352, 0.7266, 0.946], ["C", "2i", 0.2316, 0.3483, 0.1819], ["C", "2i", 0.2353, 0.4353, 0.123], ["C", "2i", 0.3728, 0.5118, 0.587], ["C", "2i", 0.3527, 0.7447, 0.2672], ["C", "2i", 0.404, 0.2023, 0.5362], ["C", "2i", 0.4135, 0.5621, 0.7773], ["C", "2i", 0.422, 0.4765, 0.8366], ["C", "2i", 0.4097, 0.3488, 0.2332], ["C", "2i", 0.4893, 0.8814, 0.0671], ["N", "2i", 0.1261, 0.0382, 0.7126], ["N", "2i", 0.2146, 0.2449, 0.5319], ["N", "2i", 0.2482, 0.6388, 0.9866], ["N", "2i", 0.3059, 0.9327, 0.0729], ["N", "2i", 0.4039, 0.5207, 0.1156], ["N", "2i", 0.4412, 0.5339, 0.4103], ["N", "2i", 0.4688, 0.2029, 0.7374], ["H", "2i", 0.0288, 0.9197, 0.1804], ["H", "2i", 0.0355, 0.1667, 0.4136], ["H", "2i", 0.0913, 0.2817, 0.1862], ["H", "2i", 0.1055, 0.4398, 0.0804], ["H", "2i", 0.2568, 0.1053, 0.7198], ["H", "2i", 0.2685, 0.993, 0.6043], ["H", "2i", 0.2712, 0.5591, 0.7393], ["H", "2i", 0.2945, 0.4037, 0.8472], ["H", "2i", 0.3395, 0.0781, 0.1869], ["H", "2i", 0.3925, 0.5821, 0.0691], ["S", "2i", 0.1104, 0.5759, 0.5861], ["S", "2i", 0.0989, 0.674, 0.274], ["S", "2i", 0.2131, 0.8483, 0.8889], ["S", "2i", 0.257, 0.1919, 0.9408], ["S", "2i", 0.3358, 0.8608, 0.4583], ["S", "2i", 0.4212, 0.2501, 0.3137]], "relaxed_in": "r²SCAN+rVV10", "starting_structure": "a measured one from the Crystallography Open Database"}, "values": {"electron_mass_mₑ": 42, "electron_masses_by_direction_mₑ": {"at 13° from [11−1]": 22, "at 25° from a": "over 50", "at 19° from [1−1−1]": "over 50"}, "electron_density_of_states_mass_mₑ": 15, "effective_density_of_conduction_states_at_300_K_per_cm3": 1.5e+21, "conduction_bottom_at": "zone-boundary point k = (0.5, 0.5, 0)", "distance_to_the_next_conduction_band_eV": 0.01, "hole_mass_mₑ": 11, "hole_masses_by_direction_mₑ": {"along a": 3.6, "along b": "over 50", "normal to the ab plane": "over 50"}, "hole_density_of_states_mass_mₑ": 5.9, "effective_density_of_valence_states_at_300_K_per_cm3": 3.6e+20, "valence_top_at": "zone-boundary point k = (0.5, 0.5, 0)", "distance_to_the_next_valence_band_eV": 0.05}, "ground_state": {"method": "r²SCAN+rVV10", "program": "dft", "energy_above_hull_meV_per_atom": 249, "magnetic_order": "none"}, "notes_on_the_results": {"notes": ["Electrons, whose edge lies at the zone-boundary point k = (0.5, 0.5, 0): 21.5 mₑ at 13° from [11−1], 61 at 25° from a and 110 at 19° from [1−1−1], with a harmonic mean of 41.6. Their density-of-states mass, with all bands and valleys, is 15.0 mₑ. At the edge's own wavevector, the next band lies 0.03 eV higher. Among the states within 0.1 eV of the edge, that vertical distance falls to about 0.01 eV.", "Holes, whose edge lies at the zone-boundary point k = (0.5, 0.5, 0): 3.63 mₑ along a, 140 along b and over 6000 normal to the ab plane, with a harmonic mean of 10.6. Their density-of-states mass, with all bands and valleys, is 5.94 mₑ. At the edge's own wavevector, the next band lies 0.17 eV lower. Among the states within 0.1 eV of the edge, that vertical distance falls to about 0.05 eV."], "on_the_method": {"known_error": "We have no test on bands as narrow as its electrons' and holes', whose masses depend strongly on the functional, and whose real carriers often hop as small polarons."}}, "run_times": {"this_property": ["r²SCAN+rVV10 single point with band energies, 5 runs (79 atoms, 12 k-points): from 15 s (bands at 1 k-point) to 2.2 min (bands at 320 k-points) on 16 vCPUs (AMD EPYC), summing to 6.6 min.", "BoltzTraP2, band interpolation and Boltzmann transport (79 atoms, 12 bands, 172 irreducible k-points): 3 s on 4 vCPUs (AMD EPYC).", "Together these used 1.8 vCPU-hours."]}}